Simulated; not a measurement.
{"formula": "La10OSe14", "space_group": "I4_1/acd", "property": "relaxed structure and ground state", "method": {"name": "PBE", "program": "dft", "in_general": "The crystal is relaxed with density functional theory in a plane-wave PAW code, using PBE, a GGA functional, with spin. DFT starts from a learned potential's guess (PET-MAD or PET-OMat) where that lies near the starting structure, and from the starting structure too where the guess goes far. A few collinear magnetic orders are tried wherever a moment survives, and the relaxation keeps the starting symmetry unless such an order lowers it. All this is at 0 K, for perfectly ordered crystals, without zero-point energy, spin–orbit coupling, a Hubbard U or long-range dispersion forces."}, "structure": {"origin_choice": 2, "cell": {"a": 16.005, "c": 21.188}, "sites": [["La", "16f", 0.1343, 0.3843, 0.125], ["La", "32g", 0.0052, 0.3791, 0.3095], ["La", "32g", 0.1292, 0.0273, 0.0472], ["O", "8a", 0, 0.25, 0.375], ["Se", "16e", 0.3539, 0, 0.25], ["Se", "32g", 0.0229, 0.1183, 0.5021], ["Se", "32g", 0.0385, 0.0707, 0.172], ["Se", "32g", 0.157, 0.0716, 0.9071]], "relaxed_in": "PBE", "starting_structure": "a measured one from the Crystallography Open Database", "before_relaxation": {"space_group": "I4_1/acd", "origin_choice": 2, "cell": {"a": 15.92, "c": 21.065}, "sites": [["La", "16f", 0.1333, 0.3833, 0.125], ["La", "32g", 0.0043, 0.3796, 0.3096], ["La", "32g", 0.13, 0.0269, 0.0472], ["O", "8a", 0, 0.25, 0.375], ["Se", "16e", 0.3552, 0, 0.25], ["Se", "32g", 0.0219, 0.1187, 0.5012], ["Se", "32g", 0.0391, 0.071, 0.1717], ["Se", "32g", 0.1578, 0.0705, 0.9073]]}}, "values": {"volume_Å3_per_atom": 27.14, "density_g_per_cm3": 6.15, "formation_energy_eV_per_atom": -2.146, "band_gap_eV": 1.56, "least_direct_gap_eV": 1.58, "magnetic_order": "none"}, "measured": ["The calculation began from the structure of COD 1508488 (Weber et al., Crystals, 2012, doi:10.3390/cryst2031136)."], "notes_on_the_results": {"notes": ["Relaxed La₁₀OSe₁₄: space group I4_1/acd, 100 atoms in the primitive cell, 27.14 Å³ per atom, 6.15 g/cm³", "Neighbours: La1 has 8 Se at 3.03 to 3.24 Å. La2 has 1 O at 2.49 Å and 7 Se at 2.95 to 3.53 Å [1 more Se at 4.11 Å]. La3 has 8 Se (7 at 2.99 to 3.12 and 1 at 3.63 Å) and 1 La at 3.92 Å [distorted LaSe₈ triangular dodecahedron]. O has 4 La at 2.49 Å. Se1 has 6 La (2 at 3.03, 2 at 3.23 and 2 at 3.24 Å). Se2 has 5 La at 2.95 to 3.53 Å. Se3 has 5 La at 3.03 to 3.17 Å. Se4 has 6 La at 3.06 to 3.63 Å.", "Formation energy: −2.146 eV per atom, from double hcp La (space group P6_3/mmc), O₂ molecules and trigonal Se (space group P3_121).", "Magnetism: no moments survive from a start with parallel spins.", "Band gap (PBE): 1.56 eV, indirect, from Γ to a point near k = (0, 0, 0.33). At their nearest, the two edges' k-points lie 0.10 Å⁻¹ apart. The least direct gap is 1.58 eV, at Γ. Here k is in the reciprocal axes of the conventional cell."]}, "run_times": {"this_calculation": ["The learned potential PET-MAD, first guess at the structure, which DFT may not use (100 atoms): 20 s on 4 vCPUs (AMD EPYC).", "PBE single point, 2 runs (100 atoms): 41 s (16 k-points) and 68 s (4 k-points, spin-polarised) on 16 vCPUs (AMD EPYC).", "PBE relaxation (100 atoms, 4 k-points, 6 steps): 74 s on 16 vCPUs (Intel Xeon).", "PBE single point with band energies, 2 runs (100 atoms, 4 k-points): 2.0 min (bands at 14 k-points) and 3.6 min (bands at 25 k-points) on 16 vCPUs.", "Together these used 2.3 vCPU-hours."]}}